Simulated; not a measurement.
{"formula": "Ba5Mg2Sb5F", "space_group": "Cmcm", "property": "Mössbauer parameters", "of": {"nucleus": "121Sb"}, "method": {"name": "r²SCAN+rVV10", "program": "dft", "known_error": "In our tests its isomer shifts missed 16 measured ones by 0.5 mm/s on average, and its quadrupole couplings missed 83 measured ones of various elements, three of them Sb's, by 10% in the median."}, "notes": ["The parameters are for atoms at rest. Velocities are for the γ ray of 37.13 keV. The coupling is eQVzz, for the ground level's tabulated quadrupole moment Q of −543 mb (Stone, IAEA, INDC(NDS)-0833, 2021). A site's number counts its element's sites in the structure's order.", "The isomer shift is against InSb, from the density at the nucleus by a straight line that is fitted to the measured shifts of 16 sites. In our tests that line put InSb itself at +0.47 mm/s, and not at zero. How well it ranks similar crystals hasn't been tested.", "Spin–orbit coupling is left out, which can move the gradients at and beside Sb. In our tests it moved some heavy elements' by next to nothing, and Bi's in Bi₂Se₃ by over half."], "caution": "The crystal's structure or ground state is in some doubt; see the notes after the results.", "structure": {"cell": {"a": 4.954, "b": 23.25, "c": 15.421}, "sites": [["Ba", "4a", 0, 0, 0], ["Ba", "4c", 0, 0.0948, 0.25], ["Ba", "4c", 0, 0.8997, 0.25], ["Ba", "8f", 0, 0.2764, 0.6199], ["Mg", "8f", 0, 0.3657, 0.0894], ["Sb", "4c", 0, 0.293, 0.25], ["Sb", "8f", 0, 0.1493, 0.0052], ["Sb", "8f", 0, 0.4893, 0.1584], ["F", "4c", 0, 0.649, 0.25]], "relaxed_in": "r²SCAN+rVV10", "starting_structure": "a guess, made by putting other elements into another crystal's structure, and relaxing or resizing it with learned potentials"}, "values": {"sites": {"Sb1": {"isomer_shift_mm_per_s": 1.26, "quadrupole_coupling_mm_per_s": 5.45, "Vzz_1e21_V_per_m2": -12.4, "asymmetry": 0.61, "Vzz_axis": "along a"}, "Sb2": {"isomer_shift_mm_per_s": 1.27, "quadrupole_coupling_mm_per_s": 5.72, "Vzz_1e21_V_per_m2": -13.0, "asymmetry": 0.09, "Vzz_axis": "at 86° to its shortest bond (to Mg)"}, "Sb3": {"isomer_shift_mm_per_s": 0.52, "quadrupole_coupling_mm_per_s": -18.21, "Vzz_1e21_V_per_m2": 41.5, "asymmetry": 0.35, "Vzz_axis": "along c (towards a neighbouring Sb)"}}, "mean_isomer_shift_mm_per_s": 0.97}, "ground_state": {"method": "r²SCAN+rVV10", "program": "dft", "energy_above_hull_meV_per_atom": 0, "magnetic_order": "none"}, "notes_on_the_results": {"notes": ["By Löwdin's projections, Sb1's valence shell holds 1.57 s and 4.20 p electrons, of which the p orbital along the axis of Vzz holds 1.40 electrons, and the two across it 1.40 each on average; Sb2's valence shell holds 1.60 s and 4.31 p electrons, of which the p orbital along the axis of Vzz holds 1.47 electrons, and the two across it 1.42 each on average; Sb3's valence shell holds 1.57 s and 3.83 p electrons, of which the p orbital along the axis of Vzz holds 0.96 electrons, and the two across it 1.44 each on average. These counts move charge from anions to cations, so they compare only between sites with like neighbours, and to about 0.03 electron. In our tests such counts followed large changes of a gradient, but not always those of about 10%. In a few test crystals an s electron was worth about −19 mm/s of shift, and a p electron +1.", "The remaining notes are on the crystal's structure and ground state.", "In r²SCAN+rVV10, a gap as narrow as this crystal's is often half the real one, or less.", "Spin–orbit coupling takes the ground state's density of states at the Fermi level from 0.00 to 0.02 per eV per atom."]}, "run_times": {"this_property": ["r²SCAN+rVV10 single point with electric field gradients, 2 runs (26 atoms): 35 s (81 k-points) and 47 s (144 k-points) on 16 vCPUs (AMD EPYC).", "r²SCAN+rVV10 single point (26 atoms, 120 k-points): 55 s on 16 vCPUs (AMD EPYC).", "Together these used 37 vCPU-minutes."]}}